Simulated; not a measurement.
{"material": "RhGa3", "space_group": "Cmcm (63)", "method": "Plane-wave PAW DFT in our DFT code, on a perfect, fully ordered crystal, which may really be disordered, or stable only at another pressure or temperature. The main method, r²SCAN, relaxed it at 0 K within its space group, and searched its primitive cell for a lower electronic or magnetic state. Its Fermi surface is in r²SCAN, PBEsol, LAK (the meta-GGA of Lebeda, Aschebrock and Kümmel), HSE06 and r²SCAN with spin–orbit coupling, all from that structure and any moments, with no further search. Spin–orbit coupling is left out unless it's named. The interpolated bands were cut into sheets at a row of energies, for a thermal mean at 295 K, and Chambers's formula was summed over the electrons' semiclassical orbits on them, without magnetic breakdown. Except in any section on phonons, the scattering isn't calculated. Every state is assumed to have either the same mean free path λ or the same relaxation time, whose size then cancels from the weak-field Hall coefficient. In r²SCAN with spin–orbit coupling the sheets are the program's coarser ones, since the run with the usual ones failed. The Hall tensors for assumed scattering in r²SCAN with spin–orbit coupling, at 295 K, and any bands' parts of them, come instead from further runs, in which our own code summed the weak-field limit of Chambers's formula over the sheets' triangles, with no orbits. Those sheets were cut at the usual accuracy, though in r²SCAN with spin–orbit coupling without the program's optional refinement.", "definitions": "The Hall tensor R is that of E = (R B) × J, and is negative for electrons. Its mean is a third of its trace. The Hall density is 1/|eR|, from that mean, and counts the carriers only for a single round pocket. ρλ is the resistivity times an equal path, and its mean is that of the mean conductivity. The Hall mobility is the size of the mean R over the mean resistivity, so in an anisotropic metal it mixes directions. It's left out where the anisotropy is extreme, or puts it above the mobility for every choice of axes. The ballistic conductance is per area of the named plane. x lies along a, y in the plane of a and b, and z at right angles to both.", "tests": "Our tests, as shares of a Hall tensor's largest component (or of 0.5e-10 m³/C, if that is more), for assumed scattering: in the main method, finer meshes and sheets moved about 4,000 metals' tensors at 0 K by a median 0.3%, about one in 100 by over 10%, and the worst by 56%. Our own sum over the triangles stands in for the orbits where the usual sheets failed, where ρλ differs over tenfold between directions, or where the tensors at 0 and 295 K lie very far apart. In PBEsol, VASP with BoltzTraP2 repeated 131 cells of up to 8 atoms within a median 2.5% for equal paths and 5% for equal times, though a tenth were over about 20% off, and the worst 73%. The finer settings moved the mean transverse magnetoresistance at 100 T nm by a median 0.3% of itself and up to 20%, where it's over 0.001%. HSE06's k-mesh is twice as coarse as the others', and neither it nor the phonons' meshes were tested.", "lab_check": "Our Hall coefficients missed their lab check, which was fixed beforehand for equal paths. In 15 nonmagnetic compounds at room temperature, two of them silicides and none an aluminide, the main method's differed from the measured ones by a median 59%, with one sign wrong, and 5 of 14 elements' signs were wrong too. For equal times the compounds' differed by 57%, with no sign wrong. With the phonons' own scattering they differed by 39%, with no sign wrong, in the 14 that gave a value. Most of the measurements are of films or were read off figures, and three doubtful ones were left out. Other studies of three of our worst misses, which we looked for only afterwards, differ from those used by up to tenfold and lie nearer to ours, so these figures may overstate our errors up to twofold.", "series": ["The Ga–Rh system: Hall coefficients"], "with_the_phonons'_scattering": {"method": "The linearised Boltzmann equation was solved at 295 K, at each functional's own 0 K lattice and without spin–orbit coupling, with harmonic phonons and their couplings from density-functional perturbation theory. It leaves out thermal expansion, anharmonicity, defects and all other scattering. The mean free path is ρλ over the resistivity, averaged over three axes.", "by_method": {"r²SCAN": {"Hall_coefficient_1e-10_m3_C": {"field along a": 5.75, "field along b": 4.2, "field along c": 3.05, "mean": 4.33}, "resistivity_uohm_cm": {"along a": 52.6, "along b": 27.9, "along c": 27.8, "mean": 33.0}, "mean_free_path_nm": 4.76, "Hall_mobility_cm2_V_s": 13.0, "cell_lengths_A": [3.287, 9.07, 8.359]}}, "the_resistivity's_lab_check": "This method missed its lab check. At room temperature the main method differed from the measured phonon-limited resistivities of 10 compounds by a factor of 1.6 on average (7 too low). Studies of one compound can differ by 70%. It differed from 16 less certain values, most of which include defects' resistance, by a factor of 1.9 on average (15 too low)."}, "Hall_coefficient_at_295_K_for_assumed_scattering_1e-10_m3_C": {"r²SCAN": {"equal_mean_free_paths": {"field along a": 4.07, "field along b": 1.44, "field along c": 1.37, "mean": 2.29}, "equal_relaxation_times": {"field along a": 5.45, "field along b": 3.23, "field along c": 2.21, "mean": 3.63}}, "PBEsol": {"equal_mean_free_paths": {"field along a": 4.13, "field along b": 1.48, "field along c": 1.45, "mean": 2.35}, "equal_relaxation_times": {"field along a": 5.5, "field along b": 3.46, "field along c": 2.38, "mean": 3.78}}, "LAK": {"equal_mean_free_paths": {"field along a": 3.2, "field along b": 1.66, "field along c": 0.879, "mean": 1.91}, "equal_relaxation_times": {"field along a": 4.59, "field along b": 2.85, "field along c": 1.6, "mean": 3.01}}, "HSE06": {"equal_mean_free_paths": {"field along a": 3.01, "field along b": 1.63, "field along c": 0.925, "mean": 1.85}, "equal_relaxation_times": {"field along a": 4.11, "field along b": 2.63, "field along c": 1.49, "mean": 2.75}}, "r²SCAN with spin–orbit coupling": {"equal_mean_free_paths": {"field along a": 4.04, "field along b": 1.18, "field along c": 1.61, "mean": 2.28}, "equal_relaxation_times": {"field along a": 5.33, "field along b": 2.96, "field along c": 2.31, "mean": 3.53}}}, "its_mean_for_equal_paths": {"sign": "All 5 methods with a value have it positive, though they share that assumption.", "range_across_methods_1e-10_m3_C": 0.5, "as_percent_of_their_mean_size": 23.0}, "from_that_mean": {"r²SCAN": {"sign": "as of holes", "Hall_density_1e22_per_cm3": 2.73, "Hall_density_per_atom": 0.424, "Hall_mobility_for_each_nm_of_path_cm2_V_s": 1.43}, "PBEsol": {"sign": "as of holes", "Hall_density_1e22_per_cm3": 2.65, "Hall_density_per_atom": 0.413, "Hall_mobility_for_each_nm_of_path_cm2_V_s": 1.5}, "LAK": {"sign": "as of holes", "Hall_density_1e22_per_cm3": 3.27, "Hall_density_per_atom": 0.509, "Hall_mobility_for_each_nm_of_path_cm2_V_s": 1.16}, "HSE06": {"sign": "as of holes", "Hall_density_1e22_per_cm3": 3.37, "Hall_density_per_atom": 0.524, "Hall_mobility_for_each_nm_of_path_cm2_V_s": 1.16}, "r²SCAN with spin–orbit coupling": {"sign": "as of holes", "Hall_density_1e22_per_cm3": 2.74, "Hall_density_per_atom": 0.427, "Hall_mobility_for_each_nm_of_path_cm2_V_s": 1.4}}, "by_band_in_r²SCAN_for_equal_paths": {"about": "The bands near the Fermi level, upwards in energy, but for those with next to no part. Two that a screw axis sticks together on a face of the zone count as one.", "bands": [{"percent_of_the_conductivity": 60.6, "part_of_the_mean_Hall_coefficient_1e-10_m3_C": 4.19}, {"percent_of_the_conductivity": 39.4, "part_of_the_mean_Hall_coefficient_1e-10_m3_C": -1.9}]}, "magnetoresistance": {"about": "The rise of the resistivity in a field, in % and to no finer than 0.001, for equal paths. It depends only on the field times the path. A mean is over fields and currents along x, y and z. These values have no lab check.", "transverse_mean": {"r²SCAN": {"100 T nm": 1.1, "1000 T nm": 38.0}, "PBEsol": {"100 T nm": 1.1, "1000 T nm": 38.0}, "LAK": {"100 T nm": 1.1, "1000 T nm": 37.0}, "HSE06": {"100 T nm": 1.1, "1000 T nm": 38.0}, "r²SCAN with spin–orbit coupling": {"100 T nm": 1.7, "1000 T nm": 46.0}}, "longitudinal_mean": {"r²SCAN": {"100 T nm": 0.61, "1000 T nm": 15.0}, "PBEsol": {"100 T nm": 0.59, "1000 T nm": 15.0}, "LAK": {"100 T nm": 0.62, "1000 T nm": 15.0}, "HSE06": {"100 T nm": 0.63, "1000 T nm": 16.0}, "r²SCAN with spin–orbit coupling": {"100 T nm": 0.58, "1000 T nm": 15.0}}, "in_r²SCAN_at_100_T_nm": {"field along x": {"current along x": 0.8, "current along y": 1.1, "current along z": 1.4}, "field along y": {"current along x": 1.2, "current along y": 0.51, "current along z": 1.1}, "field along z": {"current along x": 1.0, "current along y": 0.84, "current along z": 0.52}}}, "Fermi_surface": {"r²SCAN": {"rho_lambda_1e-16_ohm_m2": {"along a": 20.8, "along b": 14.5, "along c": 14.2, "mean": 16.0}, "mean_speed_1e5_m_s": 6.46, "ballistic_conductance_1e15_S_m2": {"(001)": 0.502, "(100)": 0.373, "(010)": 0.498, "(110)": 0.411, "(101)": 0.405, "(011)": 0.483, "(111)": 0.418}}, "PBEsol": {"rho_lambda_1e-16_ohm_m2": {"along a": 20.5, "along b": 14.1, "along c": 13.9, "mean": 15.6}, "mean_speed_1e5_m_s": 6.18, "ballistic_conductance_1e15_S_m2": {"(001)": 0.517, "(100)": 0.382, "(010)": 0.514, "(110)": 0.419, "(101)": 0.413, "(011)": 0.496, "(111)": 0.427}}, "LAK": {"rho_lambda_1e-16_ohm_m2": {"along a": 20.9, "along b": 15.0, "along c": 14.8, "mean": 16.5}, "mean_speed_1e5_m_s": 6.56, "ballistic_conductance_1e15_S_m2": {"(001)": 0.484, "(100)": 0.369, "(010)": 0.481, "(110)": 0.405, "(101)": 0.398, "(011)": 0.47, "(111)": 0.412}}, "HSE06": {"rho_lambda_1e-16_ohm_m2": {"along a": 20.3, "along b": 14.7, "along c": 14.2, "mean": 16.0}, "mean_speed_1e5_m_s": 7.5, "ballistic_conductance_1e15_S_m2": {"(001)": 0.504, "(100)": 0.38, "(010)": 0.494, "(110)": 0.415, "(101)": 0.41, "(011)": 0.483, "(111)": 0.423}}, "r²SCAN with spin–orbit coupling": {"rho_lambda_1e-16_ohm_m2": {"along a": 20.8, "along b": 14.6, "along c": 14.7, "mean": 16.2}, "mean_speed_1e5_m_s": 6.34, "ballistic_conductance_1e15_S_m2": {"(001)": 0.491, "(100)": 0.372, "(010)": 0.495, "(110)": 0.409, "(101)": 0.402, "(011)": 0.476, "(111)": 0.416}}}, "at_0_K": {"Hall_coefficient_1e-10_m3_C": {"r²SCAN": {"equal_mean_free_paths": {"field along a": 4.06, "field along b": 1.67, "field along c": 1.28, "mean": 2.33}, "equal_relaxation_times": {"field along a": 5.46, "field along b": 3.26, "field along c": 2.21, "mean": 3.64}}}, "largest_change_of_a_component_with_finer_meshes_and_sheets_in_r²SCAN": {"equal_mean_free_paths": {"1e-10_m3_C": 0.005, "percent_of_the_largest_component": 0.1}, "equal_relaxation_times": {"1e-10_m3_C": 0.009, "percent_of_the_largest_component": 0.2}}}, "copper_calculated_likewise": {"Hall_coefficient_at_295_K_1e-10_m3_C": {"with_the_phonons'_scattering": {"r²SCAN": -0.399, "PBEsol": -0.389, "RPBE": -0.477}, "equal_mean_free_paths": {"r²SCAN": -0.357, "PBEsol": -0.358, "LAK": -0.35, "HSE06": -0.375}, "equal_relaxation_times": {"r²SCAN": -0.452, "PBEsol": -0.453, "LAK": -0.444, "HSE06": -0.472}}, "transverse_magnetoresistance_at_100_T_nm_percent": {"r²SCAN": 0.027, "PBEsol": 0.027, "LAK": 0.027, "HSE06": 0.028}}, "structure_in_r²SCAN": {"conventional_cell": {"lengths_A": [3.2866, 9.0702, 8.3589], "angles_deg": [90.0, 90.0, 90.0]}, "primitive_vectors_A": [[1.6433, -4.5351, 0.0], [1.6433, 4.5351, 0.0], [0.0, 0.0, 8.3589]], "fractional_sites": [["Rh", 0.7658, 0.2342, 0.25], ["Rh", 0.2342, 0.7658, 0.75], ["Ga", 0.0464, 0.9536, 0.25], ["Ga", 0.9536, 0.0464, 0.75], ["Ga", 0.6368, 0.3632, 0.5384], ["Ga", 0.3632, 0.6368, 0.0384], ["Ga", 0.6368, 0.3632, 0.9616], ["Ga", 0.3632, 0.6368, 0.4616]]}, "run_times": ["r²SCAN relaxation of the crystal, with a search for lower electronic states, in our DFT code (8 atoms): 478 s on 32 vCPUs (Intel Xeon).", "r²SCAN Fermi sheets at 295 K, with their orbits in a magnetic field, in our DFT code (8 atoms): 216 s on 16 vCPUs (Intel Xeon).", "r²SCAN Fermi sheets at 0 K, with their orbits in a magnetic field, in our DFT code, 2 runs (8 atoms): 71 to 119 s each on 16 vCPUs (AMD EPYC 9755, Intel Xeon).", "PBEsol Fermi sheets at 295 K, with their orbits in a magnetic field, in our DFT code (8 atoms): 114 s on 16 vCPUs (AMD EPYC).", "LAK Fermi sheets at 295 K, with their orbits in a magnetic field, in our DFT code (8 atoms): 184 s on 16 vCPUs (Intel Xeon).", "HSE06 Fermi sheets at 295 K, with their orbits in a magnetic field, in our DFT code (8 atoms): 135 s on 16 vCPUs (AMD EPYC 9R45).", "r²SCAN with spin–orbit coupling Fermi sheets at 295 K, with their orbits in a magnetic field, in our DFT code, in which at least one calculation stopped for want of memory: 248 s on 16 vCPUs (Intel Xeon).", "r²SCAN with spin–orbit coupling Fermi sheets at 295 K, with their orbits in a magnetic field, in our DFT code (8 atoms): 222 s on 16 vCPUs (Intel Xeon).", "r²SCAN phonons and their Hall coefficient, in our DFT code (8 atoms): 3,278 s on 32 vCPUs (AMD EPYC).", "r²SCAN with spin–orbit coupling Fermi sheets at 295 K, for the sum over their triangles, in our DFT code (8 atoms): 115 s on 16 vCPUs (AMD EPYC)."]}